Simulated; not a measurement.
{"formula": "Ac2Pu2O7", "space_group": "Fd-3m", "property": "refractive index and optical absorption", "method": {"name": "r²SCAN by independent particles, moved to HSE06's gap, without excitons, local fields, phonons or spin–orbit coupling", "program": "dft", "known_error": "We have no test on magnets, and in our tests on 54 other crystals with direct gaps over 1.2 eV, it missed the refractive index measured below the gap by 3% on average."}, "notes": ["Spin–orbit coupling, which is left out, splits a partly filled f shell, and may change the gap and this spectrum markedly.", "The onsets share the error of HSE06's gap. We have no test on such magnets, and in our tests on four magnetic dioxides of actinides HSE06 missed the measured gap by 0.3 eV on average.", "The remaining notes are on the crystal's structure and ground state.", "A partly filled 5f shell has several states in r²SCAN, and a calculation can end in one that is up to 0.1 eV per atom above the lowest, with another gap and another ranking of the magnetic orders.", "r²SCAN puts the filled 5f levels of plutonium too high and the empty ones too low, so the real gap may be much wider than r²SCAN's, as it was by 1.5 to 2 eV in our tests of three dioxides.", "With spin–orbit coupling a gap in r²SCAN is usually too narrow, so it needn't be nearer the real one than the gap without.", "r²SCAN can choose the wrong magnetic order, or give one to a crystal that really has none."], "caution": "Some of these results are doubtful; see the notes after them.", "structure": {"origin_choice": 2, "cell": {"a": 11.349}, "sites": [["Ac", "16c", 0, 0, 0], ["Pu", "16d", 0.5, 0.5, 0.5], ["O", "8a", 0.125, 0.125, 0.125], ["O", "48f", 0.412, 0.125, 0.125]], "relaxed_in": "r²SCAN", "starting_structure": "a calculated one from the Alexandria database"}, "values": {"refractive_index_at_long_wavelengths": 2.03, "electronic_permittivity": 4.14, "refractive_index_at_589_nm": 2.09, "abbe_number": 24, "onset_of_direct_absorption_at_1_per_μm_eV": 3.26, "onset_above_band_gap_eV": 0.16, "onset_of_direct_absorption_at_10_per_μm_eV": 3.6, "direct_absorption_at_589_nm_per_μm": 0, "efficiency_of_an_ideal_solar_cell_0.5_μm_thick_by_direct_absorption_percent": 2.4}, "ground_state": {"method": "r²SCAN", "program": "dft", "energy_above_hull_meV_per_atom": 0, "magnetic_order": "ferrimagnetic", "kind_of_order_is_decided_in_this_method": false}, "notes_on_the_results": {"notes": ["Every transition is moved up by 2.13 eV, which makes the least direct gap 3.11 eV, as in HSE06. That is also its band gap.", "The transition across r²SCAN's least direct gap, at L, is forbidden or nearly so: its Kane energy 2|p|²/m is under 0.01 eV. No transition at that point up to 3.0 eV higher has a mean Kane energy of 1 eV.", "Some polarisation reaches 1 per μm at 3.24 eV, and at 3.38 eV all of them do, a spread of 0.13 eV.", "Up to 10 eV, the mean ε₂, smoothed by 0.1 eV, has 5 peaks, of which the lowest in energy and the most prominent are 1.2 at 3.7 eV, 1.5 at 4.1 eV, 1.8 at 6.1 eV and 4.0 at 8.0 eV.", "Sunlight (AM1.5G) offers 1.3 mA/cm² above the band gap of 3.11 eV, of which a film 500 nm thick on a mirror, with no reflection at its front, absorbs 0.9. With only the radiative loss of a perfect absorber with that gap, a film's efficiency would be 2.4%. That is as uncertain as the absorption near the edge.", "The shift exceeds the gap that it corrects, so the strength of the absorption near the edge is uncertain. Where that absorption is strong, the index is uncertain too, even at long wavelengths. In a magnet one shift for all transitions is crude, and those within an ion's own shell, which colour many such crystals, are missing. Its magnetic order, with its orbitals, has less symmetry than the given structure, and so adds to any difference between polarisations. Domains, or warmth, would average that part out. With Pu, spin–orbit coupling could lower the edge by anything from almost nothing to about 1.2 eV, and no value from this spectrum is corrected for that. If p, d or f levels of Pu form a band edge, spin–orbit coupling mixes them, which can brighten a weak or forbidden transition, though not one that parity forbids, and can shrink the spread between polarisations. r²SCAN misplaces the f levels of Pu, so the transitions from or to them are unreliable.", "The order of its spins splits polarisations that the given structure makes alike, so the spread of the onsets is unsure, and the birefringence may owe something to that order.", "The remaining notes are on the crystal's structure and ground state.", "The ground state's moments on plutonium are the spins alone, without the orbital moments that spin–orbit coupling brings. The real moments on plutonium, and their order, may be quite different, or they may vanish.", "The magnetic order is undecided, since the lowest states are too close to rank with confidence.", "The gap depends on the order: in r²SCAN and on the same k-points, another state, with opposed spins and no net moment, has a gap that is 0.15 eV narrower.", "In its magnetic order, a distortion shifts atoms by up to 0.02 Å, which is averaged out in the structure that is given."]}, "run_times": {"this_property": ["HSE06 single point, 2 runs (22 atoms, 2×2×2 k-mesh, spin-polarised): 2.6 to 4.0 min each on 16 vCPUs (Intel Xeon).", "PBEsol+U single point, 2 runs (22 atoms, 2×2×2 k-mesh, spin-polarised): 34 to 39 s each on 4 vCPUs (Intel Xeon).", "PBEsol+U search for the lowest filling of the orbitals (22 atoms, 2×2×2 k-mesh, spin-polarised, light settings): 6.9 min on 4 vCPUs (Intel Xeon).", "r²SCAN single point with independent-particle optics, 2 runs (22 atoms, 128 k-points, spin-polarised): 95 s (1 k-point for the optics, 126 empty bands) and 13 min (171 empty bands, k·p interpolation between the k-points) on 16 vCPUs (Intel Xeon).", "Together these used 6.2 vCPU-hours."]}}